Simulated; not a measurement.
{"material": "amorphous Ni₆₈Si₂₇Ta₅", "nominal_atomic_percent": {"Ni": 68.0, "Si": 27.0, "Ta": 5.0}, "how_its_cells_were_made": "The learned potential PET-MAD-S 1.6 cooled 6 melts of about 100 atoms (starting temperature 1700 to 2000 K) at 18 to 180 K/ps, with its pressure corrected to DFT's, to 45% of their starting temperature, and then to 300 K in a few ps. VASP, in r²SCAN at one k-point, without spin, then relaxed each glass's atoms and volume at 0 K. So fast a quench leaves more disorder than a real glass has, and the composition may really crystallise or unmix.", "cells": 6, "density": {"method": "The volume that VASP's r²SCAN gave after the learned potential's quench.", "known_error": "Against 31 measured amorphous metals it was 3% high on average, and its root-mean-square error in a change was 9%.", "g_per_cm3": 8.37}, "resistivity": {"method": "Calculated by the Kubo–Greenwood formula, in r²SCAN without spin, by our plane-wave PAW DFT code, at 500 eV on a shifted 3×3×3 mesh. The formula's delta function is broadened to a half-width of 0.1 eV at 1/e of its height. The cells' conductivities are averaged over the axes and then over the cells. The structure is VASP's relaxed one, with no thermal motion, so the temperature enters only by the Fermi function. Spin–orbit coupling, localisation beyond the cell, and a real sample's impurities, voids and surfaces are left out.", "known_error": "It narrowly missed our bar on 93 measured amorphous metals with under 40% of Mn, Fe and Co. It was about 10% low on average, and the root-mean-square error of the logarithm was 26% (32% among films), against 53% for one constant. By a split made afterwards, the 71 that are based on transition metals give 21% against 28%, with 83% of clearly different pairs in the right order, where our bar is 85%. All ten that measure over 300 µΩ cm came out at 0.4 to 0.7 of that. Only one of the 93 held nitrogen, and none was a boride or phosphide of an early transition metal.", "numerical_tests": "In tests on other cells, a 4×4×4 mesh moved seven resistivities by −2 to +7%. In PBEsol, 200 atoms moved three glasses' by about 1%, and raised a better conductor's by 19%. Our own sum on VASP's matrix elements agreed within 3% in three cells, in r²SCAN and PBEsol.", "cautions": ["Some of these results are doubtful; see the notes after them."], "at_300_k_microohm_cm": 149.0, "its_standard_error_over_the_cells": 3.0, "by_cell_microohm_cm": {"1": 135.0, "2": 157.0, "3": 147.0, "4": 151.0, "5": 151.0, "6": 155.0}, "at_other_broadenings_microohm_cm": {"0.05 eV": 161.0, "0.2 eV": 147.0, "0.4 eV": 152.0}, "notes_on_the_results": {"cautions": ["In cells 1, 2, 3, 4 and 5, the program found no broadening at which the conductivity is level at 300 K.", "Among the checked alloys that were calculated at 100 to 200 µΩ cm, one constant did as well as this method (22%), so a small difference from another such alloy may not be real."]}}, "thermal_conductivity": {"method": "The electrons' part is from the same Kubo–Greenwood sums, in r²SCAN without spin, by our plane-wave PAW DFT code. The vibrations' part is by the harmonic theory of Allen and Feldman, in r²SCAN without spin, by our plane-wave PAW DFT code. That relaxed the atoms of cells 1 and 2 again, and found the force constants by perturbation theory, at 500 eV and Γ with the levels smeared by 0.2 eV. They were interpolated to 4×4×4 wavevectors, and the theory's delta function was given a standard deviation of 0.67 to 0.71 meV. The structure is frozen at every temperature. Anharmonicity and the long free paths of sound waves are left out.", "known_error": "It failed our check on 17 totals from laboratories, with a root-mean-square error of the logarithm of 44%, against 42% for a guess from one resistivity for all. Without one paper's three Fe–Sn films, whose values are indirect, those are 27 and 39%. By a split made afterwards, the seven non-magnetic ones, all bulk glasses of Zr or Pd, give 9 and 15%, but are too few to judge by. The electrons' part has the resistivity's error. In five non-magnetic glasses the vibrations' part was 0.4 to 0.8 of what the measured total leaves after the Wiedemann–Franz law. Only room temperature was compared.", "total_at_300_k_w_per_m_k": 5.8, "electrons_part_at_300_k_w_per_m_k": 5.03, "their_lorenz_number_v2_per_k2": 2.5e-08, "vibrations_part_at_300_k_w_per_m_k": 0.77, "total_by_temperature_w_per_m_k": {"100 K": 2.19, "150 K": 3.15, "200 K": 4.06, "250 K": 4.94, "300 K": 5.8, "400 K": 7.52, "500 K": 9.22, "600 K": 10.9}}, "thermopower": {"method": "The same Kubo–Greenwood sums, in r²SCAN without spin, by our plane-wave PAW DFT code.", "known_error": "It isn't converged in the mesh or the broadening, and halving or doubling that flipped its sign in about a third of 270 alloys. In three papers' nine glasses, eight of them based on Ca or Ga, its sign was right, and its root-mean-square error was 4 µV/K, against 6 for guessing zero. It didn't follow their changes with composition.", "at_300_k_microvolt_per_k": 3.6, "its_standard_error_over_the_cells": 2.0, "at_other_broadenings_microvolt_per_k": {"0.05 eV": 6.8, "0.2 eV": 1.8}}, "density_of_states": {"method": "Our sums over the same levels, in r²SCAN without spin, by our plane-wave PAW DFT code, each broadened by exp(−x²/s²) with s = 0.15 eV, and counting both spins.", "known_error": "It wasn't checked against measurements. A measured Sommerfeld coefficient is larger than the bare one, by the electrons' coupling to vibrations and spins.", "at_the_fermi_level_per_ev_and_atom": 0.56, "bare_sommerfeld_coefficient_mj_per_k2_and_mole_of_atoms": 1.3, "by_depth_below_the_fermi_level_per_ev_and_atom": {"0.5 eV": 0.98, "1 eV": 1.77, "1.5 eV": 2.02, "2 eV": 1.72, "2.5 eV": 1.68, "3 eV": 1.79, "3.5 eV": 1.37, "4 eV": 0.9, "4.5 eV": 0.73, "5 eV": 0.52, "5.5 eV": 0.38, "6 eV": 0.33, "6.5 eV": 0.3, "7 eV": 0.27, "7.5 eV": 0.13, "8 eV": 0.0}}, "thermodynamics": {"method": "Our harmonic sums over the modes of cells 1 and 2, in r²SCAN without spin, by our plane-wave PAW DFT code, at constant volume and with no part for electrons or spins.", "known_error": "They weren't checked against measurements. They leave out anharmonicity, expansion, the glass transition and the configurational entropy.", "heat_capacity_j_per_g_k": {"100 K": 0.217, "150 K": 0.301, "200 K": 0.349, "250 K": 0.377, "300 K": 0.395, "400 K": 0.414, "500 K": 0.423, "600 K": 0.429}, "vibrational_entropy_at_300_k_j_per_k_and_mole_of_atoms": 27.9, "zero_point_energy_mev_per_atom": 41.9}, "notes_on_the_results": {"remarks": ["2 of the 6 melts showed Bragg peaks at first, and ended amorphous only when cooled again, faster."]}, "run_times": ["r²SCAN ground state and Kubo–Greenwood sums in our DFT code, 6 runs (98 to 102 atoms): 170 to 183 s each on 16 vCPUs (AMD EPYC).", "r²SCAN relaxation, perturbation theory and Allen–Feldman sums in our DFT code, 2 runs (98 to 102 atoms): 542 to 724 s each on 16 vCPUs (AMD EPYC)."]}